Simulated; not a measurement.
{"formula": "Li3GaGeO5", "space_group": "Pna2_1", "property": "Bader charges", "method": {"name": "r²SCAN, with Bader's analysis of the density", "program": "our DFT code", "known_error": "In our tests on over 100 crystals, our DFT code's and VASP's mean charges of an element differed by 0.01 e in the median, and by about 0.3 e at most, in perchlorates, where our DFT code's match a calculation with all the electrons."}, "notes": ["Sites are numbered by element in the order of the structure's list, and are given only where an element's atoms differ by 0.05 e or more.", "A Bader charge is not an oxidation state: in a salt it's usually smaller, and in an alloy it also counts how the atoms share the space.", "Our own script averages the atoms' charges, and gives any maximum of the density on a bond between two like atoms of a non-metal or metalloid to those atoms.", "The remaining notes are on the crystal's structure and ground state.", "The gap in r²SCAN is typically 20 to 30% too narrow, by our tests."], "values": {"mean_charges_e": {"Li": 0.9, "Ga": 1.92, "Ge": 2.42, "O": -1.41}, "charges_of_unlike_sites_e": {"O1": -1.44, "O2": -1.39, "O3": -1.43, "O4": -1.38, "O5": -1.39}, "mean_basin_volumes_Å3": {"Li": 3.0, "Ga": 8.7, "Ge": 7.9, "O": 16.1}}, "structure": {"cell": {"a": 5.448, "b": 15.779, "c": 4.932}, "sites": [["Li", "4a", 0.161, 0.0045, 0], ["Li", "4a", 0.1705, 0.1969, 0.0028], ["Li", "4a", 0.1758, 0.5967, 0.0028], ["Ga", "4a", 0.1699, 0.7993, 0.0033], ["Ge", "4a", 0.1608, 0.4035, 0.9977], ["O", "4a", 0.1416, 0.6021, 0.3948], ["O", "4a", 0.1531, 0.2052, 0.4007], ["O", "4a", 0.1795, 0.9919, 0.3932], ["O", "4a", 0.1792, 0.3946, 0.3606], ["O", "4a", 0.183, 0.8089, 0.3808]], "relaxed_in": "r²SCAN", "starting_structure": "a calculated one from the Materials Project"}, "ground_state": {"method": "r²SCAN", "program": "our DFT code", "energy_above_hull_meV_per_atom": 0, "magnetic_order": "none"}, "run_times": {"this_property": ["Our DFT code, r²SCAN single point with Bader charges (40 atoms, 100 k-points): 22 s on 16 vCPUs (AMD EPYC)."]}}